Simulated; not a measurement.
{"formula": "In2Se3", "space_group": "Cc", "property": "point defect", "of": {"defect": "In on Se's site", "site": ["Se", "4a", 0.1249, 0.4243, 0.3517]}, "method": {"name": "HSE06 supercell at one k-point, with the atoms held where r²SCAN+rVV10 left them after a search in PBEsol, and corrected for its size", "program": "VASP 6.6.1, with our DFT code for the band gap and the permittivities, and pydefect 0.10.1 for the correction"}, "notes": ["Charges from +3 to −3 were calculated, in a supercell of 50 atoms whose images lie 11.6 Å apart. There, at one mean-value k-point, away from Γ, VASP relaxed 23 defect structures with PBEsol, and then, with r²SCAN+rVV10, the best at each charge that the defect held. A relaxation stops, often at its first step in the second functional, once it is predicted to gain under 4 meV more in the first or 8 meV in the second, and that gain is counted. One that runs out of steps may have up to 50 meV left. The size correction (after Kumagai and Oba) uses a static permittivity of 9.7 to 13.5 by axis. Of three sites it is on the one that is lowest at a charge of −3, by 0.14 and 0.52 eV in PBEsol. Its other charges were started only there, and on another site its levels may differ."], "caution": "Some of these results are doubtful; see the notes after them.", "structure": {"cell": {"a": 7.093, "b": 12.275, "c": 7.077, "beta": 109.23}, "sites": [["In", "4a", 0, 0.0847, 0], ["In", "4a", 0.0281, 0.2558, 0.5036], ["Se", "4a", 0.1249, 0.4243, 0.3517], ["Se", "4a", 0.138, 0.2669, 0.8956], ["Se", "4a", 0.1781, 0.0801, 0.3912]], "relaxed_in": "r²SCAN+rVV10", "starting_structure": "a calculated one from the Alexandria database"}, "values": {"host_band_gap_eV": 1.48, "stable_charges": [3, 2, 1, 0], "further_charges_may_be_stable": true, "transition_levels": [{"charges": "+3/+2", "above_valence_band_eV": 0.12, "below_conduction_band_eV": 1.36}, {"charges": "+2/+1", "above_valence_band_eV": 0.19, "below_conduction_band_eV": 1.3}, {"charges": "+1/0", "above_valence_band_eV": null, "below_conduction_band_eV": null}]}, "ground_state": {"method": "r²SCAN+rVV10", "program": "our DFT code", "energy_above_hull_meV_per_atom": 9, "magnetic_order": "none"}, "repeats": [{"of": "the study of a defect in HSE06", "report": ["Where the record gives no value, any figure that this repeat has for it isn't a value either.", "Our DFT code repeated one HSE06 run for each charge that counts, on the structure that was picked from VASP's runs, with its own PAW files. Counting from the valence-band top, it has (+3/+2) at 0.10 eV; (+2/+1) at 0.17 eV; (+1/0) not settled; (0/−1) not settled, where VASP has (+3/+2) at 0.12 eV; (+2/+1) at 0.19 eV; (+1/0) not settled. VASP's values are in brackets. The gap, the step from the supercell's k-point to the true valence-band top and the permittivity weren't repeated. Our DFT code's orbitals weren't examined, so VASP's runs decide which states count."], "run_times": {"this_calculation": ["Our DFT code, HSE06 single point, 5 runs (50 atoms, 1 k-point): from 83 s to 5.8 min (spin-polarised, charged cell) on 16 vCPUs (Intel Xeon), summing to 13 min.", "pydefect, finite-size charge corrections, 4 runs: 2 s each on 4 vCPUs (Intel Xeon), summing to 8 s.", "Our DFT code, r²SCAN+rVV10 single point with band energies (10 atoms, 4×4×4 k-mesh, bands at 26 k-points): 40 s on 4 vCPUs (Intel Xeon).", "Together these used 3.4 vCPU-hours."]}}], "notes_on_the_results": {"notes": ["VASP then ran HSE06 on four of the defect's structures and on the perfect cell, with the atoms held. Those are the states that were stable in r²SCAN or might become so, and the hybrid hasn't tested any other charge. The valence-band top is the perfect cell's highest level, moved by r²SCAN's step from its k-point to the true top, and the gap of 1.5 eV is HSE06's by our DFT code.", "As the Fermi level rises through the gap, the defect's charge goes from +3 to +2, then +1, then 0. (+3/+2) lies 0.12 eV above the valence-band top and 1.36 eV below the conduction-band bottom. (+2/+1) lies 0.19 eV above the valence-band top and 1.30 eV below the conduction-band bottom. (+1/0) isn't settled: at a charge of 0, the search for a trapped electron found only one that has at most a quarter of its orbital on any one atom, and whose depth this method can't give. Whatever that state's energy, the charges +1 and −1 cross 1.47 eV above the valence-band top and 0.01 eV below the conduction-band bottom, so the donor level is at least that deep. It isn't known whether the defect can turn negative.", "Counting from the valence-band top, the study from r²SCAN+rVV10's energies, in the same gap, has (+3/+2) at 0.05 eV; (+2/+1) at 0.19 eV; (+1/−1) unsettled at 1.37 eV.", "At a charge of +1, it has 3 Se at 2.84 to 3.08 Å and 1 In at 3.43 Å, where Se had 2 In at 2.52 Å (of which 1 In is now 3.47 Å away), and lies 1.5 Å off the site. At a charge of +2, with one unpaired electron and 50% of the atoms' spin on two In and one Se, it has 3 Se at 2.74 to 2.99 Å and 2 In at 3.03 Å, where Se had 2 In at 2.52 Å, and lies 1.1 Å off the site. At a charge of +3, it has 3 Se at 2.71 to 2.85 Å and 2 In at 3.27 Å, where Se had 2 In at 2.52 Å, and lies 1.3 Å off the site.", "That near the valence-band top, and at so high a charge, (+3/+2) and (+2/+1) may not lie in the gap at all, given the error of the correction for the cell's size.", "No charge more positive than +3 was calculated, though it may reach one, so a level may be missing. Only the nearest neighbours are listed, so longer bonds may be left out.", "The charge +2 is stable by only 0.04 eV, which is within this method's error, so it may not be stable at all.", "The remaining notes are on the crystal's structure and ground state.", "The crystal lies 9 meV per atom above another structure of this formula, one built by analogy with a form of In₂S₃, in space group I4_1/amd.", "At its size, the gap in r²SCAN+rVV10 is typically 20 to 40% too narrow, by our tests, and can be under half the real one."], "on_the_method": {"known_error": "This sort of defect wasn't checked systematically, but donors' levels deeper than 0.1 eV were 0.3 eV from measured ones on average, and anion vacancies' 0.5 eV."}}, "run_times": {"this_property": ["Our DFT code, r²SCAN single point, 2 runs (10 atoms): 14 s (36 k-points) and 36 s (135 k-points) on 4 vCPUs (AMD EPYC).", "Our DFT code, r²SCAN single point with band energies, 2 runs (10 atoms, 36 k-points): 15 s (bands at 5 k-points) and 38 s (bands at 64 k-points) on 4 vCPUs (AMD EPYC).", "Our DFT code, HSE06 single point (10 atoms, 4×4×4 k-mesh): 2.8 min on 16 vCPUs (AMD EPYC).", "Our DFT code, r²SCAN single point with band energies (10 atoms, 4×4×4 k-mesh, bands at 4 k-points): 24 s on 4 vCPUs (AMD EPYC).", "Our DFT code, r²SCAN DFPT Γ-point phonons, permittivity and Born charges with their ground state (10 atoms, 100 k-points, further k-points of its own for the field's response): 2.2 min on 16 vCPUs (AMD EPYC).", "pydefect, finite-size charge corrections, 33 runs: 1 to 3 s each on 4 vCPUs, summing to 70 s.", "Its runs, timed or not, include those on the perfect crystal, and the semilocal search for the defect's structures."]}}